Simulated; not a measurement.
{"formula": "EuOs4Sb12", "space_group": "Im-3", "property": "the elastic constants, and the bulk, shear and Young's moduli, in HSE06+D3", "method": {"name": "small strains in HSE06, starting from the crystal as relaxed in HSE06+D3", "program": "dft", "run_in": "HSE06+D3", "as_run": ["There are no reliable elastic constants in HSE06+D3. A cell loses over half of its gap, as it does where the electrons end in another state."], "in_general": "The crystal is relaxed in HSE06, with D3 dispersion if its ground state is in HSE06+D3 or has layers, chains or molecules, and strained slightly along each independent direction, in its magnetic order. Each cell's atoms are relaxed on a coarse k-mesh, and r²SCAN's change of stress on a fine one corrects for that, except in magnetic, correlated or nearly gapless insulators. The moduli are Hill's means at 0 K. The DFT code relaxes the crystal and each strained cell's atoms, and gives the stresses. Our own scripts combine them and fit the constants."}, "caution": "Some of these results are doubtful; see the notes after them.", "structure": {"cell": {"a": 9.185}, "sites": [["Eu", "2a", 0, 0, 0], ["Os", "8c", 0.25, 0.25, 0.25], ["Sb", "24g", 0, 0.157, 0.3439]], "relaxed_in": "HSE06+D3", "starting_structure": "a calculated one from the Materials Project"}, "values": {"bulk_modulus_in_HSE06+D3_in_GPa": null, "shear_modulus_in_HSE06+D3_in_GPa": null, "Young's_modulus_in_HSE06+D3_in_GPa": null}, "notes_on_the_results": {"notes": ["There are no reliable elastic constants in HSE06+D3. A cell loses over half of its gap, as it does where the electrons end in another state.", "A linear fit to the stresses all the same gives, in GPa, C₁₁ = 232, C₁₂ = 76.2, C₄₄ = 49.7 (atoms relaxed under strains of about 1%). Hill's mean of those gives a bulk modulus of 128 GPa and a shear modulus of 59.6 GPa. These numbers may be far off, and don't count as results."]}, "run_times": {"this_calculation": ["HSE06+D3 relaxation in a fixed cell for the elastic constants, 3 runs (34 atoms, 2×2×2 k-mesh, spin-polarised): from 22 min (5 steps) to 2.6 h (15 steps) on 32 vCPUs (AMD EPYC), summing to 5.5 h."]}}